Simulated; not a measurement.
{"formula": "NiHfTeO6", "space_group": "P-31c", "property": "dielectric response", "method": {"name": "r²SCAN+U (U = 2.4 eV on Ni) finite displacements for the vibrations and the Born charges, by forces and Berry phases, and HSE06 perturbation theory for the electronic permittivity, at 0 K, in its magnetic order", "program": "dft", "known_error": "In our tests of this method on magnetic insulators in which HSE06 gave a value, most of them with a U, the electronic permittivity was typically 5% from the measured one (12 crystals, whose mean errors reached 10%), and the static one typically 7% (15, many measured at room temperature, whose mean errors reached 21%)."}, "notes": ["Perturbation theory here doesn't take r²SCAN with spin, so the electronic permittivity is HSE06's, on the same structure.", "The indices and the reflectance, at normal incidence, hold well below the gap and above the vibrations, and the polarisability is by Clausius and Mossotti's relation. A single permittivity is a mean over directions, and the single index and the reflectance follow from the mean electronic permittivity. The principal indices are listed lowest first, and the birefringence is their spread.", "Tensors have x along a and y in the plane of a and b, and a Born tensor is that of the atom at its site's listed position, with a row for each direction of the field.", "The listed frequencies are harmonic, at Γ and transverse, with each degenerate set given once. Stability away from Γ wasn't calculated.", "The values leave out spin–orbit coupling.", "The remaining notes are on the crystal's structure and ground state.", "In our tests on oxides of divalent Mn or Ni, the gap in r²SCAN with a U was mostly too narrow, by up to 1.8 eV.", "r²SCAN+U can choose the wrong magnetic order, or give one to a crystal that really has none."], "structure": {"cell": {"a": 5.247, "c": 8.796}, "sites": [["Ni", "2b", 0, 0, 0], ["Hf", "2c", "1/3", "2/3", 0.25], ["Te", "2d", "2/3", "1/3", 0.25], ["O", "12i", 0.0222, 0.3596, 0.6305]], "relaxed_in": "r²SCAN+U (U = 2.4 eV on Ni)", "starting_structure": "a calculated one from the Alexandria database"}, "values": {"static_permittivity": 12.8, "electronic_permittivity": 3.99, "ionic_permittivity": 8.81, "refractive_index": 2.0, "principal_refractive_indices": [1.869, 2.058, 2.058], "birefringence": 0.189, "reflectance_below_the_gap": 0.111, "electronic_polarisability_Å3_per_formula_unit": 12.5, "static_permittivity_tensor": [[13.6, 0, 0], [0, 13.6, 0], [0, 0, 11.2]], "electronic_permittivity_tensor": [[4.23, 0, 0], [0, 4.23, 0], [0, 0, 3.49]], "born_charges_e": [{"site": "Ni", "mean": 2.52, "tensor": [[2.46, -0.06, 0], [0.06, 2.46, 0], [0, 0, 2.64]]}, {"site": "Hf", "mean": 5.06, "tensor": [[5.83, 0, 0], [0, 5.83, 0], [0, 0, 3.51]]}, {"site": "Te", "mean": 5.0, "tensor": [[5.55, 0, 0], [0, 5.55, 0], [0, 0, 3.91]]}, {"site": "O", "mean": -2.1, "tensor": [[-2.65, -0.38, 0.41], [-0.3, -1.97, -0.44], [0.33, -0.55, -1.68]]}], "infrared_active_frequencies_cm-1": [82, 154, 170, 172, 215, 254, 254, 348, 471, 492, 535, 569, 576, 641], "permittivity_that_each_adds": [0.6, 0.06, 0.33, 1.2, 0.94, 0.03, 1.47, 1.11, 1.93, 0.53, 0.25, 0.04, 0.2, 0.11], "other_optical_frequencies_cm-1": [53, 72, 142, 193, 234, 301, 315, 370, 372, 409, 487, 506, 507, 569, 623, 634, 642, 665, 677, 689], "highest_polar_longitudinal_frequency_cm-1": 725}, "ground_state": {"method": "r²SCAN+U", "program": "dft", "energy_above_hull_meV_per_atom": 129, "magnetic_order": "antiferromagnetic"}, "notes_on_the_results": {"notes": ["Of the 8.81 that the ions add to the mean permittivity, 1.93 comes from the vibration at 471 cm⁻¹ (kinetic energy 89% O and 10% Te), 1.47 from that at 254 cm⁻¹ (53% O, 26% Hf and 12% Te) and 1.20 from that at 172 cm⁻¹ (86% Ni). The lowest vibration that adds 0.1 or more is at 82 cm⁻¹ (54% Hf, 34% Te and 10% O), and adds 0.60. The polar vibrations' mean frequency, weighted by what each adds and taken over inverse squares, is 204 cm⁻¹.", "The lowest optical vibration's kinetic energy is 86% Hf, and the highest one's 83% O and 14% Te.", "The structure's symmetry forbids piezoelectricity.", "For comparison, the crystal was relaxed again and calculated wholly in PBEsol, with a U of 6.2 eV on Ni. Its volume there is the same. Its gap on the k-mesh is then 2.43 eV. That gives a mean electronic permittivity of 4.63 and a static one of 14.0, with the lowest vibration at 49 cm⁻¹. That relaxation, and any run in PBEsol with phonons or Berry phases, count in this record's times, but not in its values."]}, "run_times": {"this_property": ["r²SCAN+U finite-difference Γ-point phonons with their ground state (18 atoms, 48 k-points, spin-polarised): 4.1 min on 16 vCPUs (Intel Xeon).", "r²SCAN+U single point with Berry-phase polarisation (18 atoms, 75 k-points, spin-polarised): 36 s on 4 vCPUs (Intel Xeon).", "r²SCAN+U single point with Berry-phase polarisation, 9 runs (18 atoms, 75 k-points, spin-polarised): 20 to 48 s each on 16 vCPUs (Intel Xeon), summing to 4.9 min.", "HSE06 single point (18 atoms, 18 k-points, spin-polarised): 37 s on 16 vCPUs (Intel Xeon).", "HSE06 DFPT permittivity and Born charges with their ground state (18 atoms, 18 k-points, further k-points of its own for the field's response, spin-polarised): 8.5 min on 16 vCPUs (Intel Xeon).", "PBEsol+U single point (18 atoms, 48 k-points, spin-polarised): 20 s on 4 vCPUs (Intel Xeon).", "PBEsol+U single point (18 atoms, 245 k-points, spin-polarised): 22 s on 16 vCPUs (Intel Xeon).", "PBEsol+U relaxation (18 atoms, 48 k-points, spin-polarised, 6 steps): 9 s on 16 vCPUs (Intel Xeon).", "PBEsol+U single point with band energies, 3 runs (18 atoms, 245 k-points, spin-polarised): from 9 s (bands at 21 k-points) to 24 s (bands at 26 k-points) on 16 vCPUs, summing to 45 s.", "PBEsol+U DFPT Γ-point phonons, permittivity and Born charges with their ground state (18 atoms, 75 k-points, further k-points of its own for the field's response, spin-polarised): 2.6 min on 16 vCPUs (Intel Xeon).", "Together these used 5.9 vCPU-hours."]}}